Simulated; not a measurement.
{"material": "Rh₃Se₈ on Ge(111)", "family": "metallic compounds on silicon and germanium", "design": {"semiconductor": "Ge", "face": "(111)", "contact": "Rh3Se8"}, "name": "Rh₃Se₈ on Ge(111)", "semiconductor": "Ge", "semiconductor_face": "(111)", "contact": "Rh3Se8", "contact_structure": "relaxed from COD 9008145", "contact_space_group": "R-3", "spin": "none, so any magnetic order is left out", "terminating_element": null, "segregated_element": null, "method": "Periodic cells of alternating semiconductor and contact, each with two interfaces and its own orientation of the contact, which takes the strain. The learned potential PET-MAD chose each cell's endings and arrangement. Our DFT code then relaxed all but the semiconductor's middle in r²SCAN (PAW, 480 eV). A barrier joins r²SCAN's Fermi level to the bulk's HSE06 band edges through the electrostatic potential in that middle, with spin–orbit coupling in the valence edge. It and the interface energy are means of the cell's two interfaces. The interface energy is against the bulk semiconductor and the strained contact, whose strain energy is the learned potential's, at the chemical potentials given, which are in the middle of any range that is left free, and against the pure element for any added atoms. That with no reservoir has each cell at the potentials that favour it least, of those that the two crystals allow. A relaxation has settled once its forces are under 0.12 eV/Å and the next step promises under 0.03 eV, or once they are under 0.35 eV/Å and two steps have gained under 0.03 eV.", "check_against_measurements": {"summary": "This method failed its comparison with measurements on such contacts. Against published barriers of 12 compound contacts on Si and Ge, half of them sputtered nitrides and most with one reading, it was 0.30 eV off (root mean square). The difference between two contacts was 0.36 eV off, which is worse than the 0.26 eV of predicting none, and had the right sign in only 7 of 18 pairs that differ by 0.2 eV or more. Three of the nitrides, including the worst miss, had an amorphous layer at the interface, which the calculation lacks, but it fails without them too. SiGe and interface energies are unchecked. So these values are this method's, and aren't known to be a real contact's.", "properties": {}}, "known_limit": "In the comparison with measurements, six of the seven contacts on Ge whose electron barriers were calculated under 0.35 eV measure 0.49 to 0.60 eV. So a low calculated electron barrier on Ge, or a high one for holes, is probably not a real contact's.", "notes": ["every interface is clean and at 0 K; the search lets the outer 3 to 4 Å of each crystal mix, which for a reactive metal can take up most or all of the contact, as that may be only 11 Å thick", "the search is short and can miss the lowest arrangement, and the barriers have no image lowering or band bending", "the k-mesh is shifted to leave out the zone's centre, so states at a band's very edge aren't sampled; a negative barrier means that the Fermi level lies in the band, and its size is rough", "VASP supplied the band edges' small steps from the k-mesh to the true extrema, and the spin–orbit shift"], "caution": "Some of these results are doubtful; see the notes after them.", "electron_barrier_eV": 0.27, "hole_barrier_eV": 0.38, "hse06_band_gap_eV": 0.65, "interface_energy_J_per_m2": 0.33, "interface_energy_with_no_reservoir_J_per_m2": 0.33, "values_are": "means over the cells", "cells_without_a_result": 0, "barrier_standard_error_eV": 0.1, "barrier_standard_error_is": "from these cells' scatter", "chemical_potentials_against_the_elements_eV": {"Ge": 0.0, "Rh": -0.84, "Se": -0.31}, "cells": [{"contact_face": "(02-21)", "contact_strains_percent": [-4.8, -6.3], "area_angstrom2": 55.8, "formula": "Ge52Rh12Se32", "electron_barrier_eV": 0.57, "hole_barrier_eV": 0.08, "interface_energy_J_per_m2": 0.23, "k_mesh": [4, 4, 1], "largest_force_eV_per_angstrom": 0.1, "relaxation_settled": true, "thickest_mixed_layer_angstrom": 0.0, "contact_atoms": 44, "contact_atoms_over_3.6_angstrom_from_the_semiconductors": 25, "structure_from_the_learned_potential": {"lattice_angstrom": [[8.027, 0.0, 0.0], [-4.013, 6.951, 0.0], [-2.562, 0.143, 36.82]], "species": ["Se", "Se", "Se", "Se", "Rh", "Rh", "Rh", "Se", "Se", "Se", "Ge", "Ge", "Se", "Ge", "Ge", "Ge", "Ge", "Ge", "Ge", "Ge", "Ge", "Ge", "Ge", "Ge", "Ge", "Ge", "Ge", "Ge", "Ge", "Ge", "Ge", "Ge", "Ge", "Ge", "Ge", "Ge", "Ge", "Ge", "Ge", "Ge", "Ge", "Ge", "Ge", "Ge", "Ge", "Ge", "Ge", "Ge", "Ge", "Ge", "Ge", "Ge", "Ge", "Ge", "Ge", "Ge", "Ge", "Ge", "Ge", "Ge", "Ge", "Se", "Ge", "Ge", "Se", "Se", "Se", "Rh", "Rh", "Rh", "Se", "Se", "Se", "Se", "Se", "Se", "Se", "Se", "Rh", "Rh", "Rh", "Se", "Se", "Se", "Se", "Se", "Se", "Se", "Se", "Rh", "Rh", "Rh", "Se", "Se", "Se", "Se"], "cartesian_positions_angstrom": [[3.238, 6.854, -14.414], [2.234, 1.686, -14.383], [-1.709, 5.238, -14.337], [5.269, 2.159, -13.464], [3.246, 3.46, -13.092], [-2.813, 6.936, -13.006], [-0.746, 3.461, -12.992], [1.239, 4.747, -12.312], [4.19, 5.204, -11.605], [0.1, 1.625, -11.496], [-1.671, 4.393, -10.983], [2.107, 2.91, -10.986], [-0.746, 6.717, -10.863], [-0.004, 0.029, -8.888], [-1.956, 3.541, -8.638], [2.108, 3.426, -8.563], [-0.097, 6.948, -8.525], [6.039, 1.164, -7.895], [4.066, 4.719, -7.806], [0.069, 4.606, -7.777], [1.902, 1.135, -7.732], [2.007, 1.158, -5.325], [0.0, 4.634, -5.325], [6.02, 1.158, -5.325], [4.013, 4.634, -5.325], [4.013, 2.317, -4.506], [2.007, 5.793, -4.506], [0.0, 2.317, -4.506], [-2.007, 5.793, -4.506], [4.013, 2.317, -2.048], [2.007, 5.793, -2.048], [0.0, 2.317, -2.048], [-2.007, 5.793, -2.048], [-2.007, 3.476, -1.229], [-4.013, 6.951, -1.229], [2.007, 3.476, -1.229], [0.0, 6.951, -1.229], [6.02, 3.476, 1.229], [4.013, 6.951, 1.229], [2.007, 3.476, 1.229], [0.0, 6.951, 1.229], [0.0, 4.634, 2.048], [2.007, 1.158, 2.048], [4.013, 4.634, 2.048], [6.02, 1.158, 2.048], [0.0, 4.634, 4.506], [2.007, 1.158, 4.506], [4.013, 4.634, 4.506], [6.02, 1.158, 4.506], [2.007, 5.793, 5.325], [4.013, 2.317, 5.325], [-2.007, 5.793, 5.325], [0.0, 2.317, 5.325], [2.114, 5.818, 7.732], [3.942, 2.349, 7.774], [-0.054, 2.232, 7.802], [-2.03, 5.79, 7.892], [4.108, 0.006, 8.515], [1.902, 3.526, 8.562], [5.968, 3.41, 8.635], [-4.011, 6.926, 8.89], [4.757, 0.227, 10.847], [1.908, 4.03, 10.987], [5.689, 2.547, 10.981], [3.916, 5.31, 11.495], [-0.173, 1.731, 11.6], [2.781, 2.188, 12.31], [4.762, 3.477, 12.994], [2.826, 6.951, 13.008], [0.771, 3.475, 13.09], [-1.251, 4.778, 13.46], [5.73, 1.698, 14.331], [1.786, 5.251, 14.381], [0.783, 0.083, 14.418], [0.663, 2.286, 15.252], [3.775, 0.653, 15.193], [3.713, 4.102, 15.23], [-1.272, 4.607, 15.937], [2.74, 2.366, 16.618], [-3.286, 5.842, 16.597], [0.73, 5.849, 16.589], [6.744, 0.171, 17.196], [1.761, 0.636, 18.008], [1.699, 4.085, 18.007], [4.792, 2.437, 18.017], [4.693, 4.641, 18.804], [-0.24, 2.993, 18.809], [-0.302, 6.443, 18.812], [2.74, 6.904, 19.624], [-1.279, 4.71, 20.202], [4.741, 1.233, 20.22], [0.725, 1.23, 20.232], [2.729, 2.47, 20.881], [5.77, 2.977, 21.591], [-2.315, 6.425, 21.624], [0.794, 4.794, 21.572]]}, "structure_relaxed_in_r2scan": {"lattice_angstrom": [[8.027, 0.0, 0.0], [-4.013, 6.951, 0.0], [-2.606, 0.177, 36.825]], "species": ["Se", "Se", "Se", "Se", "Rh", "Rh", "Rh", "Se", "Se", "Se", "Ge", "Ge", "Se", "Ge", "Ge", "Ge", "Ge", "Ge", "Ge", "Ge", "Ge", "Ge", "Ge", "Ge", "Ge", "Ge", "Ge", "Ge", "Ge", "Ge", "Ge", "Ge", "Ge", "Ge", "Ge", "Ge", "Ge", "Ge", "Ge", "Ge", "Ge", "Ge", "Ge", "Ge", "Ge", "Ge", "Ge", "Ge", "Ge", "Ge", "Ge", "Ge", "Ge", "Ge", "Ge", "Ge", "Ge", "Ge", "Ge", "Ge", "Ge", "Se", "Ge", "Ge", "Se", "Se", "Se", "Rh", "Rh", "Rh", "Se", "Se", "Se", "Se", "Se", "Se", "Se", "Se", "Rh", "Rh", "Rh", "Se", "Se", "Se", "Se", "Se", "Se", "Se", "Se", "Rh", "Rh", "Rh", "Se", "Se", "Se", "Se"], "cartesian_positions_angstrom": [[3.27, 6.852, -14.405], [2.279, 1.672, -14.357], [-1.695, 5.221, -14.309], [5.288, 2.135, -13.465], [3.26, 3.44, -13.063], [-2.764, 6.918, -12.955], [-0.741, 3.442, -12.964], [1.244, 4.726, -12.312], [4.192, 5.188, -11.584], [0.107, 1.598, -11.48], [-1.678, 4.359, -10.961], [2.123, 2.897, -10.973], [-0.823, 6.697, -10.952], [0.005, 0.015, -8.802], [-1.952, 3.522, -8.615], [2.09, 3.445, -8.552], [-0.111, 6.97, -8.549], [6.036, 1.149, -7.892], [4.063, 4.695, -7.8], [0.054, 4.63, -7.778], [1.909, 1.16, -7.736], [2.007, 1.158, -5.325], [0.0, 4.634, -5.325], [6.02, 1.158, -5.325], [4.013, 4.634, -5.325], [4.013, 2.317, -4.506], [2.007, 5.793, -4.506], [0.0, 2.317, -4.506], [-2.007, 5.793, -4.506], [4.013, 2.317, -2.048], [2.007, 5.793, -2.048], [0.0, 2.317, -2.048], [-2.007, 5.793, -2.048], [-2.007, 3.476, -1.229], [-4.013, 6.951, -1.229], [2.007, 3.476, -1.229], [0.0, 6.951, -1.229], [6.02, 3.476, 1.229], [4.013, 6.951, 1.229], [2.007, 3.476, 1.229], [0.0, 6.951, 1.229], [0.0, 4.634, 2.048], [2.007, 1.158, 2.048], [4.013, 4.634, 2.048], [6.02, 1.158, 2.048], [0.0, 4.634, 4.506], [2.007, 1.158, 4.506], [4.013, 4.634, 4.506], [6.02, 1.158, 4.506], [2.007, 5.793, 5.325], [4.013, 2.317, 5.325], [-2.007, 5.793, 5.325], [0.0, 2.317, 5.325], [2.109, 5.79, 7.735], [3.963, 2.317, 7.778], [-0.045, 2.254, 7.798], [-2.021, 5.798, 7.892], [4.127, -0.024, 8.548], [1.928, 3.504, 8.551], [5.97, 3.423, 8.615], [-4.014, 6.935, 8.805], [4.85, 0.238, 10.951], [1.905, 4.042, 10.973], [5.706, 2.575, 10.96], [3.925, 5.336, 11.478], [-0.162, 1.747, 11.582], [2.787, 2.208, 12.306], [4.774, 3.491, 12.963], [2.785, 6.966, 12.954], [0.773, 3.492, 13.062], [-1.254, 4.795, 13.465], [5.73, 1.712, 14.308], [1.758, 5.258, 14.356], [0.768, 0.077, 14.402], [0.659, 2.285, 15.237], [3.761, 0.672, 15.197], [3.697, 4.122, 15.206], [-1.274, 4.605, 15.935], [2.737, 2.377, 16.604], [-3.291, 5.845, 16.591], [0.714, 5.862, 16.585], [6.731, 0.18, 17.192], [1.748, 0.646, 18.006], [1.696, 4.088, 17.992], [4.778, 2.442, 18.027], [4.688, 4.659, 18.794], [-0.257, 3.014, 18.831], [-0.31, 6.455, 18.817], [2.734, 6.921, 19.631], [-1.3, 4.725, 20.219], [4.728, 1.257, 20.232], [0.723, 1.241, 20.238], [2.71, 2.498, 20.888], [5.762, 2.982, 21.618], [-2.326, 6.431, 21.626], [0.776, 4.82, 21.587]]}}, {"contact_face": "(02-21)", "contact_strains_percent": [-4.8, -6.3], "area_angstrom2": 55.8, "formula": "Ge64Rh12Se32", "electron_barrier_eV": 0.19, "hole_barrier_eV": 0.47, "interface_energy_J_per_m2": 0.29, "k_mesh": [4, 4, 1], "largest_force_eV_per_angstrom": 0.063, "relaxation_settled": true, "thickest_mixed_layer_angstrom": 0.0, "contact_atoms": 44, "contact_atoms_over_3.6_angstrom_from_the_semiconductors": 36, "structure_from_the_learned_potential": {"lattice_angstrom": [[8.027, 0.0, 0.0], [-4.013, 6.951, 0.0], [-2.071, -3.174, 41.77]], "species": ["Se", "Se", "Se", "Se", "Rh", "Rh", "Rh", "Se", "Se", "Se", "Se", "Ge", "Ge", "Ge", "Ge", "Ge", "Ge", "Ge", "Ge", "Ge", "Ge", "Ge", "Ge", "Ge", "Ge", "Ge", "Ge", "Ge", "Ge", "Ge", "Ge", "Ge", "Ge", "Ge", "Ge", "Ge", "Ge", "Ge", "Ge", "Ge", "Ge", "Ge", "Ge", "Ge", "Ge", "Ge", "Ge", "Ge", "Ge", "Ge", "Ge", "Ge", "Ge", "Ge", "Ge", "Ge", "Ge", "Ge", "Ge", "Ge", "Ge", "Ge", "Ge", "Ge", "Ge", "Ge", "Ge", "Ge", "Ge", "Ge", "Ge", "Ge", "Ge", "Ge", "Ge", "Se", "Se", "Se", "Se", "Rh", "Rh", "Rh", "Se", "Se", "Se", "Se", "Se", "Se", "Se", "Se", "Rh", "Rh", "Rh", "Se", "Se", "Se", "Se", "Se", "Se", "Se", "Se", "Rh", "Rh", "Rh", "Se", "Se", "Se", "Se"], "cartesian_positions_angstrom": [[4.887, 5.093, -16.856], [-0.08, 3.509, -16.913], [5.169, 1.674, -16.915], [1.875, 1.024, -16.243], [1.817, 3.32, -15.493], [3.992, 0.12, -15.514], [6.046, 3.398, -15.45], [1.985, 5.747, -14.55], [3.959, 2.438, -14.25], [-1.736, 5.636, -14.22], [-0.123, 2.146, -14.172], [1.989, 5.791, -12.116], [-1.909, 5.77, -11.854], [-0.025, 2.329, -11.813], [3.993, 2.365, -11.808], [4.016, 6.904, -11.171], [0.071, 6.967, -11.092], [1.972, 3.542, -11.092], [6.018, 3.486, -11.0], [4.017, 6.926, -8.679], [0.028, 6.96, -8.624], [2.004, 3.49, -8.624], [6.017, 3.472, -8.561], [2.004, 1.153, -7.812], [6.049, 1.143, -7.781], [0.004, 4.646, -7.78], [4.007, 4.638, -7.776], [2.007, 1.158, -5.325], [0.0, 4.634, -5.325], [6.02, 1.158, -5.325], [4.013, 4.634, -5.325], [4.013, 2.317, -4.506], [2.007, 5.793, -4.506], [0.0, 2.317, -4.506], [-2.007, 5.793, -4.506], [4.013, 2.317, -2.048], [2.007, 5.793, -2.048], [0.0, 2.317, -2.048], [-2.007, 5.793, -2.048], [-2.007, 3.476, -1.229], [-4.013, 6.951, -1.229], [2.007, 3.476, -1.229], [0.0, 6.951, -1.229], [6.02, 3.476, 1.229], [4.013, 6.951, 1.229], [2.007, 3.476, 1.229], [0.0, 6.951, 1.229], [0.0, 4.634, 2.048], [2.007, 1.158, 2.048], [4.013, 4.634, 2.048], [6.02, 1.158, 2.048], [0.0, 4.634, 4.506], [2.007, 1.158, 4.506], [4.013, 4.634, 4.506], [6.02, 1.158, 4.506], [2.007, 5.793, 5.325], [4.013, 2.317, 5.325], [-2.007, 5.793, 5.325], [0.0, 2.317, 5.325], [2.009, 5.797, 7.774], [-2.012, 5.781, 7.778], [3.984, 2.334, 7.787], [-0.001, 2.32, 7.81], [-0.004, 6.953, 8.569], [-4.012, 6.935, 8.624], [5.996, 3.471, 8.626], [1.997, 3.507, 8.668], [0.021, 6.888, 11.009], [-3.984, 6.892, 11.09], [-2.008, 3.482, 11.095], [2.082, 3.487, 11.155], [6.027, 1.127, 11.78], [2.046, 1.123, 11.799], [0.011, 4.609, 11.923], [4.064, 4.644, 12.108], [-0.975, 5.16, 14.036], [1.975, 1.479, 14.142], [5.92, 1.112, 14.218], [3.818, 4.741, 14.54], [3.82, 0.176, 15.415], [0.014, 0.251, 15.447], [5.868, 3.449, 15.488], [-0.03, 2.562, 16.153], [0.956, 5.402, 16.751], [1.911, 0.062, 16.866], [4.721, 1.877, 16.905], [2.841, 6.552, 17.522], [2.848, 3.078, 17.655], [-2.155, 4.751, 17.628], [-0.26, 2.413, 18.543], [1.873, 1.323, 19.065], [3.875, 4.819, 19.029], [-0.114, 4.823, 19.02], [3.997, 0.254, 19.632], [1.895, 4.815, 20.427], [-3.179, 6.56, 20.444], [4.957, 3.082, 20.474], [-1.175, 4.267, 21.229], [6.948, 0.793, 21.257], [1.882, 2.529, 21.278], [3.785, 0.138, 22.081], [1.9, 6.027, 22.643], [-0.102, 2.53, 22.679], [3.89, 2.522, 22.684], [4.048, 4.943, 23.144], [5.933, 2.597, 24.094], [0.944, 4.26, 24.05], [0.917, 0.78, 24.176]]}, "structure_relaxed_in_r2scan": {"lattice_angstrom": [[8.027, 0.0, 0.0], [-4.013, 6.951, 0.0], [-2.086, -3.117, 41.858]], "species": ["Se", "Se", "Se", "Se", "Rh", "Rh", "Rh", "Se", "Se", "Se", "Se", "Ge", "Ge", "Ge", "Ge", "Ge", "Ge", "Ge", "Ge", "Ge", "Ge", "Ge", "Ge", "Ge", "Ge", "Ge", "Ge", "Ge", "Ge", "Ge", "Ge", "Ge", "Ge", "Ge", "Ge", "Ge", "Ge", "Ge", "Ge", "Ge", "Ge", "Ge", "Ge", "Ge", "Ge", "Ge", "Ge", "Ge", "Ge", "Ge", "Ge", "Ge", "Ge", "Ge", "Ge", "Ge", "Ge", "Ge", "Ge", "Ge", "Ge", "Ge", "Ge", "Ge", "Ge", "Ge", "Ge", "Ge", "Ge", "Ge", "Ge", "Ge", "Ge", "Ge", "Ge", "Se", "Se", "Se", "Se", "Rh", "Rh", "Rh", "Se", "Se", "Se", "Se", "Se", "Se", "Se", "Se", "Rh", "Rh", "Rh", "Se", "Se", "Se", "Se", "Se", "Se", "Se", "Se", "Rh", "Rh", "Rh", "Se", "Se", "Se", "Se"], "cartesian_positions_angstrom": [[4.915, 5.066, -16.918], [-0.074, 3.499, -16.934], [5.198, 1.648, -16.882], [1.904, 1.029, -16.25], [1.82, 3.319, -15.471], [3.995, 0.076, -15.465], [6.061, 3.416, -15.44], [1.968, 5.728, -14.538], [3.963, 2.468, -14.217], [-1.73, 5.62, -14.222], [-0.117, 2.16, -14.145], [1.984, 5.784, -12.097], [-1.905, 5.767, -11.851], [-0.026, 2.322, -11.788], [3.99, 2.375, -11.789], [4.017, 6.899, -11.168], [0.067, 6.972, -11.087], [1.967, 3.538, -11.065], [6.016, 3.487, -10.986], [4.02, 6.919, -8.671], [0.032, 6.959, -8.618], [1.999, 3.49, -8.602], [6.017, 3.474, -8.548], [2.005, 1.151, -7.816], [6.05, 1.145, -7.783], [-0.001, 4.649, -7.775], [4.002, 4.636, -7.772], [2.007, 1.158, -5.325], [0.0, 4.634, -5.325], [6.02, 1.158, -5.325], [4.013, 4.634, -5.325], [4.013, 2.317, -4.506], [2.007, 5.793, -4.506], [0.0, 2.317, -4.506], [-2.007, 5.793, -4.506], [4.013, 2.317, -2.048], [2.007, 5.793, -2.048], [0.0, 2.317, -2.048], [-2.007, 5.793, -2.048], [-2.007, 3.476, -1.229], [-4.013, 6.951, -1.229], [2.007, 3.476, -1.229], [0.0, 6.951, -1.229], [6.02, 3.476, 1.229], [4.013, 6.951, 1.229], [2.007, 3.476, 1.229], [0.0, 6.951, 1.229], [0.0, 4.634, 2.048], [2.007, 1.158, 2.048], [4.013, 4.634, 2.048], [6.02, 1.158, 2.048], [0.0, 4.634, 4.506], [2.007, 1.158, 4.506], [4.013, 4.634, 4.506], [6.02, 1.158, 4.506], [2.007, 5.793, 5.325], [4.013, 2.317, 5.325], [-2.007, 5.793, 5.325], [0.0, 2.317, 5.325], [2.015, 5.794, 7.768], [-2.008, 5.775, 7.769], [3.987, 2.325, 7.786], [-0.001, 2.321, 7.812], [-0.003, 6.945, 8.55], [-4.007, 6.935, 8.598], [5.99, 3.47, 8.62], [1.998, 3.507, 8.651], [0.022, 6.883, 10.986], [-3.978, 6.888, 11.059], [-2.028, 3.465, 11.09], [2.073, 3.481, 11.137], [6.03, 1.104, 11.756], [2.05, 1.119, 11.769], [-0.007, 4.6, 11.881], [4.053, 4.642, 12.082], [-0.941, 5.141, 14.007], [1.991, 1.457, 14.106], [5.929, 1.054, 14.172], [3.827, 4.74, 14.511], [3.823, 0.142, 15.39], [0.031, 0.23, 15.408], [5.857, 3.461, 15.425], [-0.054, 2.541, 16.132], [0.946, 5.402, 16.768], [1.917, 0.049, 16.869], [4.699, 1.876, 16.853], [2.862, 6.539, 17.492], [2.837, 3.088, 17.674], [-2.158, 4.729, 17.622], [-0.264, 2.403, 18.538], [1.858, 1.319, 19.064], [3.872, 4.818, 19.034], [-0.119, 4.819, 19.041], [3.983, 0.261, 19.658], [1.893, 4.824, 20.461], [-3.19, 6.552, 20.448], [4.944, 3.094, 20.508], [-1.171, 4.278, 21.243], [6.952, 0.828, 21.316], [1.878, 2.546, 21.3], [3.797, 0.149, 22.112], [1.912, 6.056, 22.702], [-0.106, 2.559, 22.73], [3.895, 2.547, 22.707], [4.048, 4.976, 23.205], [5.928, 2.653, 24.159], [0.945, 4.28, 24.094], [0.894, 0.829, 24.268]]}}, {"contact_face": "(0001)", "contact_strains_percent": [-6.3, -6.3], "area_angstrom2": 55.8, "formula": "Ge64Rh12Se32", "electron_barrier_eV": 0.16, "hole_barrier_eV": 0.49, "interface_energy_J_per_m2": 0.4, "k_mesh": [4, 4, 1], "largest_force_eV_per_angstrom": 0.053, "relaxation_settled": true, "thickest_mixed_layer_angstrom": 0.0, "contact_atoms": 44, "contact_atoms_over_3.6_angstrom_from_the_semiconductors": 36, "structure_from_the_learned_potential": {"lattice_angstrom": [[8.027, 0.0, 0.0], [-4.013, 6.951, 0.0], [1.991, 1.15, 41.821]], "species": ["Se", "Se", "Se", "Se", "Rh", "Rh", "Rh", "Se", "Se", "Se", "Se", "Ge", "Ge", "Ge", "Ge", "Ge", "Ge", "Ge", "Ge", "Ge", "Ge", "Ge", "Ge", "Ge", "Ge", "Ge", "Ge", "Ge", "Ge", "Ge", "Ge", "Ge", "Ge", "Ge", "Ge", "Ge", "Ge", "Ge", "Ge", "Ge", "Ge", "Ge", "Ge", "Ge", "Ge", "Ge", "Ge", "Ge", "Ge", "Ge", "Ge", "Ge", "Ge", "Ge", "Ge", "Ge", "Ge", "Ge", "Ge", "Ge", "Ge", "Ge", "Ge", "Ge", "Ge", "Ge", "Ge", "Ge", "Ge", "Ge", "Ge", "Ge", "Ge", "Ge", "Ge", "Se", "Se", "Se", "Se", "Rh", "Rh", "Rh", "Se", "Se", "Se", "Se", "Se", "Se", "Se", "Se", "Rh", "Rh", "Rh", "Se", "Se", "Se", "Se", "Se", "Se", "Se", "Se", "Rh", "Rh", "Rh", "Se", "Se", "Se", "Se"], "cartesian_positions_angstrom": [[5.168, 2.864, -16.922], [-0.09, 1.057, -16.924], [0.974, 6.517, -16.922], [2.017, 3.482, -16.195], [1.882, 1.273, -15.496], [3.993, 4.47, -15.497], [0.17, 4.698, -15.498], [-1.998, 5.799, -14.584], [3.995, 2.182, -14.203], [2.148, 5.85, -14.2], [-0.1, 2.414, -14.204], [-1.998, 5.796, -12.067], [3.959, 2.304, -11.841], [2.06, 5.744, -11.841], [0.025, 2.381, -11.842], [0.006, 6.907, -11.133], [-3.966, 6.972, -11.133], [5.989, 3.504, -11.133], [2.013, 3.474, -10.964], [0.0, 6.933, -8.651], [-2.013, 3.49, -8.651], [-3.989, 6.955, -8.651], [2.012, 3.475, -8.535], [6.025, 1.158, -7.815], [-0.013, 4.634, -7.778], [4.027, 4.65, -7.778], [2.022, 1.142, -7.778], [2.007, 1.158, -5.325], [0.0, 4.634, -5.325], [6.02, 1.158, -5.325], [4.013, 4.634, -5.325], [4.013, 2.317, -4.506], [2.007, 5.793, -4.506], [0.0, 2.317, -4.506], [-2.007, 5.793, -4.506], [4.013, 2.317, -2.048], [2.007, 5.793, -2.048], [0.0, 2.317, -2.048], [-2.007, 5.793, -2.048], [-2.007, 3.476, -1.229], [-4.013, 6.951, -1.229], [2.007, 3.476, -1.229], [0.0, 6.951, -1.229], [6.02, 3.476, 1.229], [4.013, 6.951, 1.229], [2.007, 3.476, 1.229], [0.0, 6.951, 1.229], [0.0, 4.634, 2.048], [2.007, 1.158, 2.048], [4.013, 4.634, 2.048], [6.02, 1.158, 2.048], [0.0, 4.634, 4.506], [2.007, 1.158, 4.506], [4.013, 4.634, 4.506], [6.02, 1.158, 4.506], [2.007, 5.793, 5.325], [4.013, 2.317, 5.325], [-2.007, 5.793, 5.325], [0.0, 2.317, 5.325], [2.02, 5.793, 7.778], [-2.021, 5.776, 7.778], [3.998, 2.333, 7.778], [-0.005, 2.317, 7.816], [-0.006, 6.951, 8.536], [2.007, 3.494, 8.651], [5.995, 3.472, 8.65], [-4.006, 6.936, 8.651], [-0.01, 6.951, 10.964], [2.003, 3.523, 11.132], [5.97, 3.456, 11.131], [-3.986, 6.926, 11.132], [2.059, 1.176, 11.839], [-0.054, 4.68, 11.838], [5.992, 1.097, 11.84], [4.006, 4.636, 12.068], [-0.137, 4.588, 14.202], [2.027, 1.301, 14.203], [6.126, 1.069, 14.203], [4.008, 4.637, 14.586], [-1.984, 5.961, 15.493], [1.843, 5.734, 15.496], [4.14, 2.21, 15.495], [-0.005, 6.953, 16.191], [1.042, 3.915, 16.921], [0.856, 0.612, 16.921], [6.118, 2.421, 16.92], [-2.075, 4.637, 17.618], [3.043, 2.949, 17.623], [3.034, 6.31, 17.625], [-0.005, 6.95, 18.642], [6.02, 1.163, 19.097], [1.992, 1.159, 19.097], [-0.002, 4.624, 19.1], [-0.006, 2.316, 19.646], [2.064, 4.684, 20.515], [4.932, 2.921, 20.515], [-3.0, 6.289, 20.515], [1.936, 6.893, 21.302], [-1.024, 5.294, 21.303], [3.084, 1.704, 21.305], [-0.006, 2.315, 22.173], [1.994, 3.463, 22.718], [6.024, 3.472, 22.717], [4.001, 6.957, 22.722], [4.007, 4.631, 23.176], [2.063, -0.011, 24.197], [0.97, 5.268, 24.198], [4.976, 1.685, 24.2]]}, "structure_relaxed_in_r2scan": {"lattice_angstrom": [[8.027, 0.0, 0.0], [-4.013, 6.951, 0.0], [1.976, 1.162, 41.86]], "species": ["Se", "Se", "Se", "Se", "Rh", "Rh", "Rh", "Se", "Se", "Se", "Se", "Ge", "Ge", "Ge", "Ge", "Ge", "Ge", "Ge", "Ge", "Ge", "Ge", "Ge", "Ge", "Ge", "Ge", "Ge", "Ge", "Ge", "Ge", "Ge", "Ge", "Ge", "Ge", "Ge", "Ge", "Ge", "Ge", "Ge", "Ge", "Ge", "Ge", "Ge", "Ge", "Ge", "Ge", "Ge", "Ge", "Ge", "Ge", "Ge", "Ge", "Ge", "Ge", "Ge", "Ge", "Ge", "Ge", "Ge", "Ge", "Ge", "Ge", "Ge", "Ge", "Ge", "Ge", "Ge", "Ge", "Ge", "Ge", "Ge", "Ge", "Ge", "Ge", "Ge", "Ge", "Se", "Se", "Se", "Se", "Rh", "Rh", "Rh", "Se", "Se", "Se", "Se", "Se", "Se", "Se", "Se", "Rh", "Rh", "Rh", "Se", "Se", "Se", "Se", "Se", "Se", "Se", "Se", "Rh", "Rh", "Rh", "Se", "Se", "Se", "Se"], "cartesian_positions_angstrom": [[5.182, 2.879, -16.938], [-0.063, 1.037, -16.93], [0.969, 6.504, -16.937], [2.028, 3.474, -16.2], [1.885, 1.269, -15.493], [4.013, 4.439, -15.492], [0.199, 4.712, -15.488], [-2.001, 5.799, -14.551], [4.011, 2.136, -14.193], [2.189, 5.855, -14.19], [-0.114, 2.433, -14.189], [-1.993, 5.782, -12.041], [3.96, 2.292, -11.827], [2.064, 5.762, -11.824], [0.009, 2.369, -11.822], [0.002, 6.906, -11.108], [-3.958, 6.965, -11.11], [5.982, 3.494, -11.107], [2.007, 3.479, -10.976], [0.0, 6.93, -8.632], [-2.02, 3.486, -8.63], [-3.987, 6.957, -8.632], [2.011, 3.476, -8.544], [6.02, 1.158, -7.811], [-0.015, 4.63, -7.779], [4.019, 4.649, -7.777], [2.022, 1.15, -7.778], [2.007, 1.158, -5.325], [0.0, 4.634, -5.325], [6.02, 1.158, -5.325], [4.013, 4.634, -5.325], [4.013, 2.317, -4.506], [2.007, 5.793, -4.506], [0.0, 2.317, -4.506], [-2.007, 5.793, -4.506], [4.013, 2.317, -2.048], [2.007, 5.793, -2.048], [0.0, 2.317, -2.048], [-2.007, 5.793, -2.048], [-2.007, 3.476, -1.229], [-4.013, 6.951, -1.229], [2.007, 3.476, -1.229], [0.0, 6.951, -1.229], [6.02, 3.476, 1.229], [4.013, 6.951, 1.229], [2.007, 3.476, 1.229], [0.0, 6.951, 1.229], [0.0, 4.634, 2.048], [2.007, 1.158, 2.048], [4.013, 4.634, 2.048], [6.02, 1.158, 2.048], [0.0, 4.634, 4.506], [2.007, 1.158, 4.506], [4.013, 4.634, 4.506], [6.02, 1.158, 4.506], [2.007, 5.793, 5.325], [4.013, 2.317, 5.325], [-2.007, 5.793, 5.325], [0.0, 2.317, 5.325], [2.023, 5.797, 7.778], [-2.011, 5.778, 7.777], [3.999, 2.325, 7.777], [0.001, 2.318, 7.811], [-0.003, 6.95, 8.543], [2.008, 3.498, 8.631], [5.995, 3.47, 8.631], [-3.999, 6.941, 8.629], [0.002, 6.947, 10.974], [2.008, 3.521, 11.106], [5.967, 3.461, 11.108], [-3.972, 6.933, 11.105], [2.064, 1.184, 11.824], [-0.054, 4.663, 11.821], [6.014, 1.105, 11.818], [4.003, 4.645, 12.039], [-0.176, 4.57, 14.186], [2.016, 1.341, 14.189], [6.141, 1.042, 14.184], [4.016, 4.628, 14.548], [-1.998, 5.987, 15.487], [1.817, 5.713, 15.483], [4.144, 2.206, 15.489], [-0.012, 6.952, 16.194], [1.048, 3.921, 16.931], [0.847, 0.596, 16.932], [6.094, 2.438, 16.923], [-2.074, 4.653, 17.623], [3.042, 2.936, 17.628], [3.006, 6.315, 17.627], [-0.006, 6.949, 18.646], [6.015, 1.168, 19.085], [1.982, 1.163, 19.094], [-0.004, 4.624, 19.095], [-0.02, 2.319, 19.642], [2.04, 4.686, 20.531], [4.95, 2.9, 20.531], [-2.996, 6.309, 20.528], [1.955, 6.899, 21.32], [-1.036, 5.278, 21.324], [3.058, 1.736, 21.321], [0.0, 2.316, 22.21], [1.992, 3.467, 22.767], [6.025, 3.473, 22.758], [3.998, 6.962, 22.758], [4.0, 4.637, 23.207], [2.055, -0.017, 24.231], [0.986, 5.272, 24.227], [4.964, 1.7, 24.225]]}}, {"contact_face": "(0001)", "contact_strains_percent": [-6.3, -6.3], "area_angstrom2": 55.8, "formula": "Ge64Rh12Se32", "electron_barrier_eV": 0.17, "hole_barrier_eV": 0.48, "interface_energy_J_per_m2": 0.41, "k_mesh": [4, 4, 1], "largest_force_eV_per_angstrom": 0.054, "relaxation_settled": true, "thickest_mixed_layer_angstrom": 0.0, "contact_atoms": 44, "contact_atoms_over_3.6_angstrom_from_the_semiconductors": 36, "structure_from_the_learned_potential": {"lattice_angstrom": [[8.027, 0.0, 0.0], [-4.013, 6.951, 0.0], [-0.016, -0.001, 41.848]], "species": ["Se", "Se", "Se", "Se", "Rh", "Rh", "Rh", "Se", "Se", "Se", "Se", "Ge", "Ge", "Ge", "Ge", "Ge", "Ge", "Ge", "Ge", "Ge", "Ge", "Ge", "Ge", "Ge", "Ge", "Ge", "Ge", "Ge", "Ge", "Ge", "Ge", "Ge", "Ge", "Ge", "Ge", "Ge", "Ge", "Ge", "Ge", "Ge", "Ge", "Ge", "Ge", "Ge", "Ge", "Ge", "Ge", "Ge", "Ge", "Ge", "Ge", "Ge", "Ge", "Ge", "Ge", "Ge", "Ge", "Ge", "Ge", "Ge", "Ge", "Ge", "Ge", "Ge", "Ge", "Ge", "Ge", "Ge", "Ge", "Ge", "Ge", "Ge", "Ge", "Ge", "Ge", "Se", "Se", "Se", "Se", "Rh", "Rh", "Rh", "Se", "Se", "Se", "Se", "Se", "Se", "Se", "Se", "Rh", "Rh", "Rh", "Se", "Se", "Se", "Se", "Se", "Se", "Se", "Se", "Rh", "Rh", "Rh", "Se", "Se", "Se", "Se"], "cartesian_positions_angstrom": [[6.896, 1.777, -16.937], [4.126, 3.582, -16.935], [-0.95, 5.078, -16.934], [2.02, 1.166, -16.208], [2.151, 3.372, -15.51], [0.042, 0.175, -15.509], [-0.148, 6.898, -15.512], [2.018, 5.798, -14.586], [4.14, 2.234, -14.21], [-2.133, 5.743, -14.217], [0.028, 2.469, -14.214], [2.014, 5.798, -12.06], [4.014, 2.264, -11.844], [0.06, 2.341, -11.848], [-2.045, 5.825, -11.849], [7.984, 0.016, -11.088], [2.053, 3.516, -11.089], [0.017, 6.9, -11.088], [-1.999, 3.476, -11.081], [3.994, 6.952, -8.621], [0.018, 6.929, -8.62], [2.026, 3.496, -8.621], [-2.0, 3.476, -8.622], [2.012, 1.158, -7.809], [4.029, 4.64, -7.78], [6.015, 1.164, -7.779], [0.007, 4.623, -7.779], [2.007, 1.158, -5.325], [0.0, 4.634, -5.325], [6.02, 1.158, -5.325], [4.013, 4.634, -5.325], [4.013, 2.317, -4.506], [2.007, 5.793, -4.506], [0.0, 2.317, -4.506], [-2.007, 5.793, -4.506], [4.013, 2.317, -2.048], [2.007, 5.793, -2.048], [0.0, 2.317, -2.048], [-2.007, 5.793, -2.048], [-2.007, 3.476, -1.229], [-4.013, 6.951, -1.229], [2.007, 3.476, -1.229], [0.0, 6.951, -1.229], [6.02, 3.476, 1.229], [4.013, 6.951, 1.229], [2.007, 3.476, 1.229], [0.0, 6.951, 1.229], [0.0, 4.634, 2.048], [2.007, 1.158, 2.048], [4.013, 4.634, 2.048], [6.02, 1.158, 2.048], [0.0, 4.634, 4.506], [2.007, 1.158, 4.506], [4.013, 4.634, 4.506], [6.02, 1.158, 4.506], [2.007, 5.793, 5.325], [4.013, 2.317, 5.325], [-2.007, 5.793, 5.325], [0.0, 2.317, 5.325], [-0.015, 2.311, 7.78], [-2.002, 5.788, 7.78], [4.007, 2.328, 7.78], [2.001, 5.792, 7.809], [-2.013, 3.475, 8.621], [3.996, 0.022, 8.62], [1.987, 3.454, 8.621], [-3.994, 6.95, 8.621], [6.01, 3.476, 11.08], [3.992, 0.053, 11.086], [1.957, 3.44, 11.088], [-3.97, 6.938, 11.088], [-0.006, 4.69, 11.843], [6.056, 1.127, 11.843], [3.952, 4.613, 11.844], [1.998, 1.161, 12.061], [-0.119, 4.73, 14.212], [6.152, 1.215, 14.211], [3.99, 4.492, 14.213], [2.004, 1.161, 14.586], [4.172, 0.062, 15.508], [3.984, 6.782, 15.51], [1.873, 3.584, 15.511], [2.005, 5.795, 16.205], [-2.868, 5.179, 16.933], [4.976, 1.88, 16.932], [-0.102, 3.367, 16.932], [-1.033, 6.434, 17.634], [2.972, 2.844, 17.633], [0.064, 1.153, 17.64], [2.003, 5.795, 18.654], [4.02, 4.635, 19.108], [-0.009, 4.627, 19.111], [6.012, 1.169, 19.112], [-2.009, 3.479, 19.658], [1.079, 2.869, 20.526], [-3.028, 6.454, 20.529], [3.946, 1.103, 20.529], [2.929, 4.086, 21.313], [7.036, 0.498, 21.317], [0.062, 5.846, 21.319], [-2.011, 3.478, 22.186], [-0.013, 2.32, 22.731], [4.013, 2.327, 22.733], [-2.006, 5.785, 22.734], [2.003, 1.161, 23.189], [5.041, 0.524, 24.21], [1.036, 4.111, 24.211], [3.949, 5.8, 24.214]]}, "structure_relaxed_in_r2scan": {"lattice_angstrom": [[8.027, 0.0, 0.0], [-4.013, 6.951, 0.0], [-0.016, 0.002, 41.883]], "species": ["Se", "Se", "Se", "Se", "Rh", "Rh", "Rh", "Se", "Se", "Se", "Se", "Ge", "Ge", "Ge", "Ge", "Ge", "Ge", "Ge", "Ge", "Ge", "Ge", "Ge", "Ge", "Ge", "Ge", "Ge", "Ge", "Ge", "Ge", "Ge", "Ge", "Ge", "Ge", "Ge", "Ge", "Ge", "Ge", "Ge", "Ge", "Ge", "Ge", "Ge", "Ge", "Ge", "Ge", "Ge", "Ge", "Ge", "Ge", "Ge", "Ge", "Ge", "Ge", "Ge", "Ge", "Ge", "Ge", "Ge", "Ge", "Ge", "Ge", "Ge", "Ge", "Ge", "Ge", "Ge", "Ge", "Ge", "Ge", "Ge", "Ge", "Ge", "Ge", "Ge", "Ge", "Se", "Se", "Se", "Se", "Rh", "Rh", "Rh", "Se", "Se", "Se", "Se", "Se", "Se", "Se", "Se", "Rh", "Rh", "Rh", "Se", "Se", "Se", "Se", "Se", "Se", "Se", "Se", "Rh", "Rh", "Rh", "Se", "Se", "Se", "Se"], "cartesian_positions_angstrom": [[6.889, 1.755, -16.948], [4.114, 3.594, -16.942], [-0.935, 5.076, -16.949], [2.02, 1.156, -16.207], [2.164, 3.362, -15.508], [0.034, 0.191, -15.506], [-0.162, 6.868, -15.505], [2.032, 5.783, -14.568], [4.165, 2.192, -14.2], [-2.159, 5.724, -14.2], [0.038, 2.5, -14.206], [2.026, 5.793, -12.038], [4.016, 2.256, -11.829], [0.06, 2.344, -11.832], [-2.041, 5.824, -11.827], [7.988, 0.02, -11.073], [2.051, 3.513, -11.075], [0.028, 6.895, -11.072], [-2.002, 3.474, -11.081], [3.998, 6.957, -8.607], [0.016, 6.927, -8.606], [2.029, 3.493, -8.609], [-2.001, 3.473, -8.614], [2.01, 1.161, -7.806], [4.027, 4.643, -7.78], [6.012, 1.162, -7.779], [0.005, 4.622, -7.78], [2.007, 1.158, -5.325], [0.0, 4.634, -5.325], [6.02, 1.158, -5.325], [4.013, 4.634, -5.325], [4.013, 2.317, -4.506], [2.007, 5.793, -4.506], [0.0, 2.317, -4.506], [-2.007, 5.793, -4.506], [4.013, 2.317, -2.048], [2.007, 5.793, -2.048], [0.0, 2.317, -2.048], [-2.007, 5.793, -2.048], [-2.007, 3.476, -1.229], [-4.013, 6.951, -1.229], [2.007, 3.476, -1.229], [0.0, 6.951, -1.229], [6.02, 3.476, 1.229], [4.013, 6.951, 1.229], [2.007, 3.476, 1.229], [0.0, 6.951, 1.229], [0.0, 4.634, 2.048], [2.007, 1.158, 2.048], [4.013, 4.634, 2.048], [6.02, 1.158, 2.048], [0.0, 4.634, 4.506], [2.007, 1.158, 4.506], [4.013, 4.634, 4.506], [6.02, 1.158, 4.506], [2.007, 5.793, 5.325], [4.013, 2.317, 5.325], [-2.007, 5.793, 5.325], [0.0, 2.317, 5.325], [-0.013, 2.308, 7.779], [-1.998, 5.789, 7.778], [4.008, 2.33, 7.779], [2.003, 5.79, 7.805], [-2.011, 3.478, 8.612], [3.998, 0.025, 8.604], [1.984, 3.458, 8.607], [-3.997, 6.946, 8.605], [6.016, 3.476, 11.078], [3.986, 0.056, 11.069], [1.963, 3.439, 11.072], [-3.972, 6.931, 11.07], [-0.002, 4.695, 11.826], [6.056, 1.126, 11.822], [3.955, 4.608, 11.828], [1.989, 1.159, 12.036], [-0.147, 4.764, 14.195], [6.18, 1.229, 14.194], [3.981, 4.452, 14.2], [1.989, 1.17, 14.564], [4.183, 0.087, 15.499], [3.988, 6.762, 15.5], [1.856, 3.59, 15.503], [2.001, 5.797, 16.2], [-2.868, 5.199, 16.94], [4.957, 1.878, 16.942], [-0.093, 3.358, 16.935], [-1.016, 6.435, 17.638], [2.96, 2.862, 17.639], [0.052, 1.142, 17.634], [1.999, 5.798, 18.652], [4.023, 4.634, 19.103], [-0.009, 4.627, 19.094], [6.01, 1.172, 19.104], [-2.001, 3.477, 19.653], [1.057, 2.896, 20.542], [-3.037, 6.437, 20.541], [3.967, 1.108, 20.544], [2.949, 4.059, 21.331], [7.044, 0.518, 21.332], [0.04, 5.847, 21.33], [-2.019, 3.478, 22.221], [-0.017, 2.321, 22.77], [4.015, 2.328, 22.78], [-2.003, 5.783, 22.77], [2.007, 1.157, 23.222], [5.022, 0.521, 24.237], [1.045, 4.093, 24.236], [3.954, 5.812, 24.242]]}}], "notes_on_the_results": {"notes": ["at electron barriers under 0.28 eV the Fermi level is inside r²SCAN's own conduction band, whose electrons may hold the barrier up"]}, "run_times": ["structure search with the learned potential PET-MAD, 4 runs (96 to 108 atoms): 458 to 603 s each on 16 vCPUs (AMD EPYC).", "r²SCAN relaxation in our DFT code, 4 runs (96 to 108 atoms): 90 to 288 s each on 16 vCPUs (AMD EPYC, Intel Xeon).", "r²SCAN single point in our DFT code (96 atoms): 374 s on 16 vCPUs (AMD EPYC).", "r²SCAN single point in our DFT code, 3 runs (108 atoms): 161 to 467 s each on 16 vCPUs (AMD EPYC, Intel Xeon)."]}